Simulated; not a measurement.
{"formula": "Rh6PdPt5", "space_group": "Immm", "property": "relaxed structure and formation energy", "method": {"name": "r²SCAN", "program": "our DFT code", "known_error": "On alloys and other crystals with few anions or none in our tests, it missed measured formation enthalpies by 0.05 eV per atom and volumes by 1.5% on average. Its competing phases and elements may have used any of our builds. Put on one zero, their energies agreed within 0.13 meV per atom in nine of ten, but about one magnetic run in fifty ended in another state."}, "notes": ["A learned potential took the relaxation's first steps, and DFT finished it. No distortion of lower symmetry was looked for, except any that an order of spins or orbitals brings, so the crystal may be unstable against one.", "The values with spin–orbit coupling rest on a further run, with no atom moved and the spins started along c. All the others leave it out. In our tests on six compounds, our DFT code and VASP differed by 0.01 eV per atom on average in the coupling's effect on the formation energy.", "The hull is built from a list of measured and predicted phases of these elements, in the same method. Most of those were relaxed by a learned potential and then loosely by DFT, which in a few left the potential's cell as it was.", "In our tests the cohesive energies of 22 transition metals missed by 0.4 eV per atom on average, and a compound carries its elements' errors in proportion.", "The states at the Fermi level are averaged over about 0.1 eV.", "A label such as Rh1 counts that element's sites, in the structure's order.", "The formation energy is relative to fcc Rh, fcc Pd (ferromagnetic in r²SCAN, unlike the real metal; the moments lower that metal by about 10 meV per Pd atom) and fcc Pt.", "Our list of phases has no other structure of this formula, so none was compared."], "caution": "Some of these results are doubtful; see the notes after them.", "values": {"formation_energy_eV_per_atom": 0.0, "energy_above_hull_meV_per_atom": 29, "cohesive_energy_eV_per_atom": 5.43, "band_gap_eV": 0.0, "states_at_fermi_level_per_eV_per_atom": 1.64, "unenhanced_sommerfeld_coefficient_mJ_per_K2_per_mol_of_atoms": 3.86, "density_g_per_cm3": 16.25, "volume_Å3_per_atom": 14.47, "magnetic_order": "ferromagnetic", "kind_of_order_is_decided_in_this_method": false, "net_moment_μB_per_formula_unit": 2.06, "formation_energy_with_spin_orbit_eV_per_atom": -0.011, "band_gap_with_spin_orbit_eV": 0.0, "dimensions_of_bonding": 3, "is_polar": false, "nearest_neighbours_Å": {"Rh–Pd": 2.73, "Rh–Pt": 2.73, "Rh–Rh": 2.73}, "neighbours": {"Rh1": "6 Pt at 2.73 Å, 2 Pd at 2.73 Å and 4 Rh at 2.74 Å [cuboctahedron]", "Rh2": "4 Rh (2 at 2.73 and 2 at 2.74 Å), 7 Pt (6 at 2.73 and 1 at 2.74 Å) and 1 Pd at 2.74 Å [cuboctahedron]", "Pd": "8 Rh (4 at 2.73 and 4 at 2.74 Å) and 4 Pt at 2.74 Å [cuboctahedron]", "Pt1": "8 Rh (4 at 2.73 and 4 at 2.74 Å) and 4 Pt at 2.73 Å [cuboctahedron]", "Pt2": "8 Rh at 2.73 Å, 2 Pd at 2.74 Å and 2 Pt at 2.75 Å [cuboctahedron]", "Pt3": "8 Rh at 2.73 Å and 4 Pt (2 at 2.73 and 2 at 2.75 Å) [cuboctahedron]"}, "shortest_distances_of_other_pairs_Å": {"Pd–Pd": 3.87}, "lowest_mixture_of_other_formulas": [{"formula": "RhPt", "space_group": "I4_1/amd", "share_of_atoms": 0.5, "formation_energy_eV_per_atom": -0.029, "structure_is_from": "Alexandria"}, {"formula": "Rh3Pt", "space_group": "I4/mmm", "share_of_atoms": 0.333, "formation_energy_eV_per_atom": -0.023, "structure_is_from": "the Materials Project"}, {"formula": "PdPt", "space_group": "R-3m", "share_of_atoms": 0.167, "formation_energy_eV_per_atom": -0.04, "structure_is_from": "the Materials Project"}], "energy_above_that_mixture_meV_per_atom": 29}, "structure": {"cell": {"a": 3.872, "b": 7.718, "c": 11.619}, "sites": [["Rh", "4g", 0, 0.2502, 0], ["Rh", "8l", 0, 0.2501, 0.3327], ["Pd", "2b", 0, 0.5, 0.5], ["Pt", "2c", 0.5, 0.5, 0], ["Pt", "4i", 0, 0, 0.1663], ["Pt", "4j", 0.5, 0, 0.3338]], "relaxed_in": "r²SCAN", "before_relaxation": {"source": "a calculated one from the Alexandria database", "space_group": "Immm", "cell": {"a": 3.91, "b": 7.789, "c": 11.724}, "sites": [["Rh", "4g", 0, 0.25, 0], ["Rh", "8l", 0, 0.2501, 0.3327], ["Pd", "2b", 0, 0.5, 0.5], ["Pt", "2c", 0.5, 0.5, 0], ["Pt", "4i", 0, 0, 0.1666], ["Pt", "4j", 0.5, 0, 0.3339]]}}, "notes_on_the_results": {"notes": ["The magnetic order is undecided, since the lowest states are too close to rank with confidence. DFT often gives a metal weak moments that the real one lacks, so this one's may not be real.", "Its states at the Fermi level have no value with spin–orbit coupling, since the ground state and the further runs with it and without it don't all have the same net moment, which may or may not be the coupling's doing.", "The moments vanish in a run with spin–orbit coupling, so the magnetic order that is given may exist only without it."]}, "run_times": {"relaxation_and_ground_state": ["The learned potential PET-MAD, first guess at the structure, which DFT may not use (12 atoms): 13 s on 4 vCPUs (AMD EPYC).", "Our DFT code, r²SCAN single point, 20 runs (12 atoms): from 8 s (189 k-points, light settings) to 57 s (189 k-points, spin-polarised, light settings) on 4 vCPUs, summing to 12 min.", "Our DFT code, r²SCAN single point, 5 runs (12 atoms, 540 k-points): from 8 s to 67 s (spin-polarised) on 16 vCPUs, summing to 2.3 min.", "Our DFT code, r²SCAN relaxation, 4 runs (12 atoms): from 17 s (540 k-points, 4 steps) to 69 s (540 k-points, spin-polarised, 4 steps) on 16 vCPUs, summing to 2.6 min.", "Our DFT code, r²SCAN single point with band energies (12 atoms, 540 k-points, bands at 192 k-points, spin-polarised): 61 s on 16 vCPUs (Intel Xeon).", "Our DFT code, r²SCAN single point with density of states, 2 runs (12 atoms, 135 k-points, 1,080-point k-mesh for the density of states, spin-polarised): 30 to 45 s each on 16 vCPUs (Intel Xeon).", "Our DFT code, r²SCAN+SOC single point with density of states (12 atoms, 135 k-points, 1,080-point k-mesh for the density of states): 64 s on 16 vCPUs (AMD EPYC).", "Together these used 3.0 vCPU-hours."]}}